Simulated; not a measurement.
{"series": "Core levels of the products of the adsorption of oxidants on bare Si₀.₅Ge₀.₅(100), with buckled dimers (p(2×2))", "what_changes": "the oxidant", "about": "These values are gathered from the members' own records, and the series may have further members that aren't given here. A pair of members is compared in the methods that have both. The methods disagree on it if two put it in opposite orders, each by more than any stated margin, and it's otherwise too close to tell if one is within that margin. Signs are counted likewise. A percentage is null where the mean size is within the margin. Agreement between methods doesn't show that they're right.", "quantities": [{"quantity": "O 1s binding energy from the clean face's vacuum level, in eV", "methods_and_checks": ["Plane-wave PAW DFT in VASP 6.6.1, as the difference of total energies with and without a core hole, corrected on a surface for the hole's periodic images. Each functional takes the same structure, which r²SCAN+rVV10 in our DFT code relaxed, mostly from a learned potential's proposal. Each element's binding energies are tied to one measured line, so the functionals' agreement on their size shows little, and it's their changes between members that test them. The runs have a frozen core, and on our test molecules r²SCAN's 2p shifts of Al, Si, P and S were on average 6 to 7% larger than all-electron PySCF's, by up to 0.6 eV, and some metals' were off by as large a share or more. A small shift whose initial- and final-state parts nearly cancel can be off by a larger one. A member with unlike atoms of an element gives the sort that its note names. Unless the quantity names an element, that atom can be of another element from one member to the next, as the one that binds comes first. Outside metals each face has its own zero, its vacuum level, so a change of binding energy between faces includes that of their potentials, and spectra wouldn't show it as it stands. Members can differ in their site and coverage, and their own records have the known errors."], "members": [{"member": "H2O2", "note": "1s of O in OH, bonded to H, and to Si and Ge of the surface", "r²SCAN": 538.12, "HSE06": 538.02, "PBEsol": 538.04}, {"member": "O2", "note": "1s of O, bonded to 2 Si and Ge of the surface", "r²SCAN": 536.59, "HSE06": 536.48, "PBEsol": 536.58}, {"member": "O3", "note": "1s of O, bonded to 2 Si of the surface", "r²SCAN": 536.09, "HSE06": 535.94, "PBEsol": 536.06}, {"member": "N2O", "note": "1s of O, bonded to 2 Si of the surface", "r²SCAN": 536.13, "HSE06": 536.01, "PBEsol": 536.1}], "agreement": {"margin": 0.1, "all methods": {"on_each_member's_sign": {"agree": 4, "disagree": 0}, "on_each_pair's_order": {"agree": 5, "disagree": 0, "too_close_to_tell": 1}}, "HSE06 against r²SCAN": {"on_each_member's_sign": {"agree": 4, "disagree": 0}, "on_each_pair's_order": {"agree": 5, "disagree": 0, "too_close_to_tell": 1}, "mean_difference": -0.12, "mean_absolute_difference_as_percent_of_the_mean_size": 0.0, "mean_absolute_difference_in_changes_between_members_as_percent_of_their_mean_size": 2.4}, "PBEsol against r²SCAN": {"on_each_member's_sign": {"agree": 4, "disagree": 0}, "on_each_pair's_order": {"agree": 5, "disagree": 0, "too_close_to_tell": 1}, "mean_difference": -0.0375, "mean_absolute_difference_as_percent_of_the_mean_size": 0.0, "mean_absolute_difference_in_changes_between_members_as_percent_of_their_mean_size": 3.2}}}, {"quantity": "shift of the named atom's line from the free molecule's, in eV", "methods_and_checks": ["Plane-wave PAW DFT in VASP 6.6.1, as the difference of total energies with and without a core hole, corrected on a surface for the hole's periodic images. Each functional takes the same structure, which r²SCAN+rVV10 in our DFT code relaxed, mostly from a learned potential's proposal. Each element's binding energies are tied to one measured line, so the functionals' agreement on their size shows little, and it's their changes between members that test them. The runs have a frozen core, and on our test molecules r²SCAN's 2p shifts of Al, Si, P and S were on average 6 to 7% larger than all-electron PySCF's, by up to 0.6 eV, and some metals' were off by as large a share or more. A small shift whose initial- and final-state parts nearly cancel can be off by a larger one. A member with unlike atoms of an element gives the sort that its note names. Unless the quantity names an element, that atom can be of another element from one member to the next, as the one that binds comes first. Outside metals each face has its own zero, its vacuum level, so a change of binding energy between faces includes that of their potentials, and spectra wouldn't show it as it stands. Members can differ in their site and coverage, and their own records have the known errors."], "members": [{"member": "H2O2", "note": "1s of O in OH, bonded to H, and to Si and Ge of the surface; counted from free H2O2's O bonded to H and O", "r²SCAN": -2.75, "HSE06": -2.88, "PBEsol": -2.93}, {"member": "O3", "note": "1s of O, bonded to 2 Si of the surface; counted from free O3's O bonded to O", "r²SCAN": -5.66, "HSE06": -5.82, "PBEsol": -5.72}, {"member": "N2O", "note": "1s of O, bonded to 2 Si of the surface; counted from free N2O's O bonded to N", "r²SCAN": -5.67, "HSE06": -5.68, "PBEsol": -5.72}], "agreement": {"margin": 0.1, "all methods": {"on_each_member's_sign": {"agree": 3, "disagree": 0}, "on_each_pair's_order": {"agree": 2, "disagree": 0, "too_close_to_tell": 1}}, "HSE06 against r²SCAN": {"on_each_member's_sign": {"agree": 3, "disagree": 0}, "on_each_pair's_order": {"agree": 2, "disagree": 0, "too_close_to_tell": 1}, "mean_difference": -0.1, "mean_absolute_difference_as_percent_of_the_mean_size": 2.1, "mean_absolute_difference_in_changes_between_members_as_percent_of_their_mean_size": 5.1}, "PBEsol against r²SCAN": {"on_each_member's_sign": {"agree": 3, "disagree": 0}, "on_each_pair's_order": {"agree": 2, "disagree": 0, "too_close_to_tell": 1}, "mean_difference": -0.0967, "mean_absolute_difference_as_percent_of_the_mean_size": 2.1, "mean_absolute_difference_in_changes_between_members_as_percent_of_their_mean_size": 4.5}}}, {"quantity": "shift from the substrate's own line, of a surface atom that the species has changed, in eV", "methods_and_checks": ["Plane-wave PAW DFT in VASP 6.6.1, as the difference of total energies with and without a core hole, corrected on a surface for the hole's periodic images. Each functional takes the same structure, which r²SCAN+rVV10 in our DFT code relaxed, mostly from a learned potential's proposal. Each element's binding energies are tied to one measured line, so the functionals' agreement on their size shows little, and it's their changes between members that test them. The runs have a frozen core, and on our test molecules r²SCAN's 2p shifts of Al, Si, P and S were on average 6 to 7% larger than all-electron PySCF's, by up to 0.6 eV, and some metals' were off by as large a share or more. A small shift whose initial- and final-state parts nearly cancel can be off by a larger one. A member with unlike atoms of an element gives the sort that its note names. Unless the quantity names an element, that atom can be of another element from one member to the next, as the one that binds comes first. Outside metals each face has its own zero, its vacuum level, so a change of binding energy between faces includes that of their potentials, and spectra wouldn't show it as it stands. Members can differ in their site and coverage, and their own records have the known errors."], "members": [{"member": "H2O2", "note": "2p3/2 of surface Si bonded to Si and Ge, and to 2 O of the species", "r²SCAN": 1.81, "HSE06": 1.8, "PBEsol": 1.64}, {"member": "O2", "note": "2p3/2 of surface Si bonded to 2 Ge, and to 2 O of the species", "r²SCAN": 1.53, "HSE06": 1.52, "PBEsol": 1.37}, {"member": "O3", "note": "2p3/2 of surface Si bonded to Si and Ge, and to 2 O of the species", "r²SCAN": 1.39, "HSE06": 1.36, "PBEsol": 1.22}, {"member": "N2O", "note": "2p3/2 of surface Si bonded to Si and Ge, and to O of the species; its own record has a doubt. Its energy was slow to settle, probably as electrons drifted into a level that the hole pulls down, so every functional's value may include some or all of that transfer.", "HSE06": 1.24, "PBEsol": 0.98}]}]}